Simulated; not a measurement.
{"series": "Responses to fields and strains: GaN with n La on cation sites, in a cell of 48 formula units, as a film at -3% strain", "what_changes": "the number n", "about": "These values are gathered from the members' own records, and the series may have further members that aren't given here. A pair of members is compared in the methods that have both. The methods disagree on it if two put it in opposite orders, each by more than any stated margin, and it's otherwise too close to tell if one is within that margin. Signs are counted likewise. A percentage is null where the mean size is within the margin. Agreement between methods doesn't show that they're right.", "quantities": [{"quantity": "the wurtzite phase's static permittivity along c", "methods_and_checks": ["DFT, for one domain at 0 K, from structures that the learned potential PET-MAD proposed. Each functional has its own relaxations. Against measurements, the static permittivity of stress-free cells in r²SCAN+rVV10 had errors of +0 to +1% (2 values) in GaN."], "members": [{"member": "n = 0 (Ga48N48)", "r²SCAN+rVV10": 10.19, "r²SCAN": 10.28, "PBEsol": 10.79, "LDA": 10.33}, {"member": "n = 4 (Ga44La4N48)", "r²SCAN+rVV10": 12.11, "r²SCAN": 12.22, "PBEsol": 12.84, "LDA": 12.38}, {"member": "n = 8 (Ga40La8N48)", "r²SCAN+rVV10": 14.08, "r²SCAN": 14.23, "PBEsol": 14.91, "LDA": 14.45}, {"member": "n = 16 (Ga32La16N48)", "r²SCAN+rVV10": 20.14, "r²SCAN": 20.25, "PBEsol": 20.36, "LDA": 19.68}], "agreement": {"margin": 0.05, "all methods": {"on_each_member's_sign": {"agree": 4, "disagree": 0}, "on_each_pair's_order": {"agree": 6, "disagree": 0}}, "r²SCAN against r²SCAN+rVV10": {"on_each_member's_sign": {"agree": 4, "disagree": 0}, "on_each_pair's_order": {"agree": 6, "disagree": 0}, "mean_difference": 0.115, "mean_absolute_difference_as_percent_of_the_mean_size": 0.8, "mean_absolute_difference_in_changes_between_members_as_percent_of_their_mean_size": 0.6}, "PBEsol against r²SCAN+rVV10": {"on_each_member's_sign": {"agree": 4, "disagree": 0}, "on_each_pair's_order": {"agree": 6, "disagree": 0}, "mean_difference": 0.595, "mean_absolute_difference_as_percent_of_the_mean_size": 4.2, "mean_absolute_difference_in_changes_between_members_as_percent_of_their_mean_size": 6.2}, "LDA against r²SCAN+rVV10": {"on_each_member's_sign": {"agree": 4, "disagree": 0}, "on_each_pair's_order": {"agree": 6, "disagree": 0}, "mean_difference": 0.08, "mean_absolute_difference_as_percent_of_the_mean_size": 2.2, "mean_absolute_difference_in_changes_between_members_as_percent_of_their_mean_size": 8.2}}}, {"quantity": "the wurtzite phase's e33, in C/m²", "methods_and_checks": ["DFT, for one domain at 0 K, from structures that the learned potential PET-MAD proposed. Each functional has its own relaxations. This quantity wasn't checked against measurements in GaN."], "members": [{"member": "n = 0 (Ga48N48)", "r²SCAN+rVV10": 0.49, "r²SCAN": 0.43, "PBEsol": 0.46, "LDA": 0.53}, {"member": "n = 4 (Ga44La4N48)", "r²SCAN+rVV10": 0.53, "r²SCAN": 0.46, "PBEsol": 0.52, "LDA": 0.6}, {"member": "n = 8 (Ga40La8N48)", "r²SCAN+rVV10": 0.49, "r²SCAN": 0.41, "PBEsol": 0.5, "LDA": 0.59}, {"member": "n = 16 (Ga32La16N48)", "r²SCAN+rVV10": -0.52, "r²SCAN": -0.39, "PBEsol": -0.13, "LDA": -0.02}], "agreement": {"margin": 0.015, "all methods": {"on_each_member's_sign": {"agree": 4, "disagree": 0}, "on_each_pair's_order": {"agree": 4, "disagree": 1, "too_close_to_tell": 1}}, "r²SCAN against r²SCAN+rVV10": {"on_each_member's_sign": {"agree": 4, "disagree": 0}, "on_each_pair's_order": {"agree": 5, "disagree": 0, "too_close_to_tell": 1}, "mean_difference": -0.02, "mean_absolute_difference_as_percent_of_the_mean_size": 16.7, "mean_absolute_difference_in_changes_between_members_as_percent_of_their_mean_size": 20.3}, "PBEsol against r²SCAN+rVV10": {"on_each_member's_sign": {"agree": 4, "disagree": 0}, "on_each_pair's_order": {"agree": 5, "disagree": 0, "too_close_to_tell": 1}, "mean_difference": 0.09, "mean_absolute_difference_as_percent_of_the_mean_size": 21.7, "mean_absolute_difference_in_changes_between_members_as_percent_of_their_mean_size": 40.6}, "LDA against r²SCAN+rVV10": {"on_each_member's_sign": {"agree": 4, "disagree": 0}, "on_each_pair's_order": {"agree": 4, "disagree": 0, "too_close_to_tell": 2}, "mean_difference": 0.177, "mean_absolute_difference_as_percent_of_the_mean_size": 35.0, "mean_absolute_difference_in_changes_between_members_as_percent_of_their_mean_size": 44.8}}}, {"quantity": "the wurtzite phase's d33 with its plane clamped, in pm/V", "methods_and_checks": ["DFT, for one domain at 0 K, from structures that the learned potential PET-MAD proposed. Each functional has its own relaxations. This quantity wasn't checked against measurements in GaN."], "members": [{"member": "n = 0 (Ga48N48)", "r²SCAN+rVV10": 1.04, "r²SCAN": 0.93, "PBEsol": 1.02, "LDA": 1.1}, {"member": "n = 4 (Ga44La4N48)", "r²SCAN+rVV10": 1.38, "r²SCAN": 1.22, "PBEsol": 1.44, "LDA": 1.55}, {"member": "n = 8 (Ga40La8N48)", "r²SCAN+rVV10": 1.51, "r²SCAN": 1.29, "PBEsol": 1.64, "LDA": 1.82}, {"member": "n = 16 (Ga32La16N48)", "r²SCAN+rVV10": -2.72, "r²SCAN": -1.97, "PBEsol": -0.6, "LDA": -0.07}], "agreement": {"margin": 0.05, "all methods": {"on_each_member's_sign": {"agree": 4, "disagree": 0}, "on_each_pair's_order": {"agree": 6, "disagree": 0}}, "r²SCAN against r²SCAN+rVV10": {"on_each_member's_sign": {"agree": 4, "disagree": 0}, "on_each_pair's_order": {"agree": 6, "disagree": 0}, "mean_difference": 0.065, "mean_absolute_difference_as_percent_of_the_mean_size": 18.6, "mean_absolute_difference_in_changes_between_members_as_percent_of_their_mean_size": 22.7}, "PBEsol against r²SCAN+rVV10": {"on_each_member's_sign": {"agree": 4, "disagree": 0}, "on_each_pair's_order": {"agree": 6, "disagree": 0}, "mean_difference": 0.573, "mean_absolute_difference_as_percent_of_the_mean_size": 35.0, "mean_absolute_difference_in_changes_between_members_as_percent_of_their_mean_size": 49.8}, "LDA against r²SCAN+rVV10": {"on_each_member's_sign": {"agree": 4, "disagree": 0}, "on_each_pair's_order": {"agree": 6, "disagree": 0}, "mean_difference": 0.798, "mean_absolute_difference_as_percent_of_the_mean_size": 48.0, "mean_absolute_difference_in_changes_between_members_as_percent_of_their_mean_size": 60.7}}}, {"quantity": "the wurtzite phase's thickness coupling kt², in %", "methods_and_checks": ["DFT, for one domain at 0 K, from structures that the learned potential PET-MAD proposed. Each functional has its own relaxations. This quantity wasn't checked against measurements in GaN."], "members": [{"member": "n = 0 (Ga48N48)", "r²SCAN+rVV10": 0.6, "r²SCAN": 0.4, "PBEsol": 0.5, "LDA": 0.6}, {"member": "n = 4 (Ga44La4N48)", "r²SCAN+rVV10": 0.7, "r²SCAN": 0.5, "PBEsol": 0.7, "LDA": 0.8}, {"member": "n = 8 (Ga40La8N48)", "r²SCAN+rVV10": 0.6, "r²SCAN": 0.4, "PBEsol": 0.6, "LDA": 0.8}, {"member": "n = 16 (Ga32La16N48)", "r²SCAN+rVV10": 0.8, "r²SCAN": 0.4, "PBEsol": 0.0, "LDA": 0.0}], "agreement": {"margin": 0.15, "all methods": {"on_each_member's_sign": {"agree": 3, "disagree": 0, "too_close_to_tell": 1}, "on_each_pair's_order": {"agree": 0, "disagree": 2, "too_close_to_tell": 4}}, "r²SCAN against r²SCAN+rVV10": {"on_each_member's_sign": {"agree": 4, "disagree": 0}, "on_each_pair's_order": {"agree": 0, "disagree": 0, "too_close_to_tell": 6}, "mean_difference": -0.25, "mean_absolute_difference_as_percent_of_the_mean_size": 37.0, "mean_absolute_difference_in_changes_between_members_as_percent_of_their_mean_size": null}, "PBEsol against r²SCAN+rVV10": {"on_each_member's_sign": {"agree": 3, "disagree": 0, "too_close_to_tell": 1}, "on_each_pair's_order": {"agree": 0, "disagree": 2, "too_close_to_tell": 4}, "mean_difference": -0.225, "mean_absolute_difference_as_percent_of_the_mean_size": 33.3, "mean_absolute_difference_in_changes_between_members_as_percent_of_their_mean_size": null}, "LDA against r²SCAN+rVV10": {"on_each_member's_sign": {"agree": 3, "disagree": 0, "too_close_to_tell": 1}, "on_each_pair's_order": {"agree": 0, "disagree": 2, "too_close_to_tell": 4}, "mean_difference": -0.125, "mean_absolute_difference_as_percent_of_the_mean_size": 40.7, "mean_absolute_difference_in_changes_between_members_as_percent_of_their_mean_size": null}}}, {"quantity": "the wurtzite phase's C33, in GPa", "methods_and_checks": ["DFT, for one domain at 0 K, from structures that the learned potential PET-MAD proposed. Each functional has its own relaxations. Against measurements, the stiffness of stress-free cells in r²SCAN+rVV10 had errors of −2 to +5% (5 values) in GaN."], "members": [{"member": "n = 0 (Ga48N48)", "r²SCAN+rVV10": 474.0, "r²SCAN": 467.0, "PBEsol": 448.0, "LDA": 480.0}, {"member": "n = 4 (Ga44La4N48)", "r²SCAN+rVV10": 381.0, "r²SCAN": 375.0, "PBEsol": 359.0, "LDA": 384.0}, {"member": "n = 8 (Ga40La8N48)", "r²SCAN+rVV10": 324.0, "r²SCAN": 319.0, "PBEsol": 304.0, "LDA": 325.0}, {"member": "n = 16 (Ga32La16N48)", "r²SCAN+rVV10": 191.0, "r²SCAN": 201.0, "PBEsol": 216.0, "LDA": 237.0}], "agreement": {"margin": 1.5, "all methods": {"on_each_member's_sign": {"agree": 4, "disagree": 0}, "on_each_pair's_order": {"agree": 6, "disagree": 0}}, "r²SCAN against r²SCAN+rVV10": {"on_each_member's_sign": {"agree": 4, "disagree": 0}, "on_each_pair's_order": {"agree": 6, "disagree": 0}, "mean_difference": -2.0, "mean_absolute_difference_as_percent_of_the_mean_size": 2.0, "mean_absolute_difference_in_changes_between_members_as_percent_of_their_mean_size": 5.7}, "PBEsol against r²SCAN+rVV10": {"on_each_member's_sign": {"agree": 4, "disagree": 0}, "on_each_pair's_order": {"agree": 6, "disagree": 0}, "mean_difference": -10.8, "mean_absolute_difference_as_percent_of_the_mean_size": 6.8, "mean_absolute_difference_in_changes_between_members_as_percent_of_their_mean_size": 17.1}, "LDA against r²SCAN+rVV10": {"on_each_member's_sign": {"agree": 4, "disagree": 0}, "on_each_pair's_order": {"agree": 6, "disagree": 0}, "mean_difference": 14.0, "mean_absolute_difference_as_percent_of_the_mean_size": 4.1, "mean_absolute_difference_in_changes_between_members_as_percent_of_their_mean_size": 15.2}}}]}